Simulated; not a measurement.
{"material": "amorphous Ge₃₅Sb₂₅Te₄₀", "family": "selector and phase-change alloys", "design": {"base": "Ge", "second": "Sb", "second_percent": 25, "third": "Te", "third_percent": 40, "fourth": null, "fourth_percent": 0}, "nominal_atomic_percent": {"Ge": 35.0, "Sb": 25.0, "Te": 40.0}, "method": "One cell of this glass, which learned potentials quenched from the melt and DFT then relaxed. One cell's values scatter about the glass's. The melts were cooled under a load, which was chosen to bring six trial glasses near their measured densities. So fast a quench leaves more disorder than a real glass has, and the composition may really crystallise or unmix. The cells were relaxed in r²SCAN+rVV10 at one k-point, without spin, first by VASP and then more tightly by our DFT code, which moved this cell's atoms by up to 0.79 Å. The density, the neighbours, the spectrum and HSE06's levels are our DFT code's, of the cells as it left them. The moduli, the formation energy and any dielectric constant are VASP's, of the cells as VASP had left them. A cell counts as relaxed if no force is over 0.15 eV/Å. A learned potential proposes how the ions follow a strain or a field, and directions in which it slides are pinned. That can leave one cell's modulus a fifth too high. The moduli are Voigt's averages, an upper bound. Neighbours are counted within 0.4 Å of the sum of their covalent radii but not across four-membered rings, and their means are over the atoms. The mean bond length averages each kind of bond's median. The formation energy is from the elements' crystals and molecules, whose runs had their own cutoff and k-meshes, with no correction. The electrons' responses are plain r²SCAN's. The spectrum is our DFT code's, of independent electrons on a 2×2×2 mesh, with the empty bands raised by HSE06's shift. Tauc's line is fitted where α is 100,000 to 400,000 per cm. The index is at 1550 nm, from that spectrum alone. The index leaves out the defects' absorption, below the Tauc gap or under 0.25 eV in r²SCAN. A nearly gapless cell's index can be a fifth from the others'. In plain r²SCAN this cell's gap is 0.43 eV at Γ, but 0.11 eV on the spectrum's mesh, so a gap at Γ overstates its band gap.", "check_against_measurements": {"summary": "Against measurements on chalcogenide films and glasses, this method's mean error, and its root-mean-square error in a change, were: density 3% low and 4% (32 cases, and 1 with no value); Young's modulus 14% low and 20% (32 cases); index 7% high and 11% (18 cases); dielectric constant κ 4% high and 24% (8 cases, and 2 with no value); Tauc gap 22% low and 29% (27 cases). Over amorphous materials of all sorts, they were 1% high and 2% for 50 bond lengths, and 1% high and 13% for 53 coordination numbers. Between like materials the Tauc gap did no better than predicting no change. There were too few cases to judge dielectric constant κ. No formation energy or thermal conductivity was compared. The check didn't have our DFT code's relaxation, spectra and levels, so the errors with those are untested.", "properties": {"density": {"bar": "met", "least_change_taken_as_resolved": "10%"}, "Young's modulus": {"bar": "missed, with an error in a change of 20%, against a bar of 13% and 44% for predicting no change", "least_change_taken_as_resolved": "22%"}, "refractive index": {"bar": "missed, with an error in a change of 11%, against a bar of 3.5% and 22% for predicting no change", "least_change_taken_as_resolved": "13%"}, "mean bond length": {"bar": "missed, with an error in a change of 2.7% among films, against a bar of 2% and 22% for predicting no change", "least_change_taken_as_resolved": "4%"}, "mean coordination number": {"bar": "missed, with an error in a change of 13% (15% among films), against a bar of 10% and 69% for predicting no change", "least_change_taken_as_resolved": "17%"}}, "failed": {"Tauc gap, between like materials": "an error in a change of 29%, against a bar of 9% and 24% for predicting no change"}}, "atoms_in_the_cell": {"Ge": 36, "Sb": 26, "Te": 41}, "density_g_per_cm3": 5.76, "youngs_modulus_gpa": null, "mean_coordination": 3.029, "mean_bond_length_angstrom": 2.73, "formation_energy_ev_per_atom": 0.075, "refractive_index": 5.256, "tauc_gap_ev": 0.412, "bulk_modulus_gpa": null, "shear_modulus_gpa": null, "hse06_gap_between_levels_at_gamma_ev": 0.588, "failures": ["It gave no response to a field. As VASP had left it, its gap in r²SCAN is under 0.25 eV, which is too narrow for a finite field."], "structure_from_the_learned_potential": {"cubic_cell_side_angstrom": 14.736, "positions_angstrom": {"Ge": [[14.019, 3.705, 8.48], [11.958, 7.603, 2.095], [11.076, 11.366, 2.792], [2.985, 13.313, 1.265], [5.409, 6.772, 13.635], [2.394, 6.966, 1.216], [1.998, 2.435, 4.945], [11.077, 10.292, 4.982], [0.429, 10.424, 1.852], [13.429, 10.84, 9.884], [1.77, 4.474, 1.4], [9.976, 4.667, 9.926], [12.493, 4.551, 10.234], [14.192, 3.373, 1.178], [4.78, 14.537, 6.75], [11.811, 0.767, 9.918], [1.826, 9.766, 3.827], [10.821, 14.141, 14.29], [12.608, 10.069, 13.552], [7.242, 5.917, 7.165], [10.332, 3.156, 6.328], [10.123, 3.709, 14.646], [8.533, 11.522, 12.971], [2.809, 3.822, 13.995], [14.393, 3.274, 5.203], [2.511, 5.056, 10.199], [13.372, 12.154, 2.078], [3.748, 12.993, 3.598], [10.173, 13.546, 10.033], [5.01, 10.459, 12.853], [10.792, 0.169, 3.975], [9.369, 8.794, 6.034], [9.42, 6.519, 8.359], [9.663, 12.66, 7.748], [1.605, 13.067, 4.824], [5.248, 4.348, 13.94]], "Sb": [[0.148, 5.453, 6.649], [8.616, 5.757, 1.038], [9.884, 2.537, 2.894], [9.389, 6.701, 3.693], [4.306, 8.253, 9.9], [1.292, 0.638, 0.894], [3.816, 12.584, 11.714], [0.154, 12.785, 8.755], [5.812, 0.256, 3.188], [5.153, 5.494, 10.509], [5.898, 3.864, 8.214], [13.518, 3.173, 12.33], [3.452, 8.309, 12.692], [6.469, 11.319, 0.186], [8.843, 4.8, 12.382], [7.952, 7.443, 13.373], [6.23, 4.253, 1.692], [5.893, 12.762, 9.697], [2.917, 4.315, 6.673], [13.59, 7.013, 10.667], [5.6, 7.855, 6.237], [7.288, 12.844, 4.561], [2.36, 11.066, 9.698], [3.085, 2.344, 2.476], [9.905, 8.858, 9.805], [4.285, 5.807, 4.611]], "Te": [[12.624, 8.685, 8.474], [4.295, 10.446, 3.499], [4.132, 11.637, 7.595], [11.209, 11.455, 11.225], [1.786, 7.128, 3.906], [0.08, 9.912, 11.877], [14.091, 14.388, 10.902], [8.907, 2.617, 8.685], [5.243, 13.852, 14.735], [6.717, 2.89, 12.35], [13.323, 12.925, 14.303], [5.696, 2.073, 5.405], [4.972, 0.676, 9.258], [1.856, 7.247, 8.854], [2.612, 1.38, 13.197], [7.107, 9.848, 11.251], [2.001, 0.279, 6.568], [11.205, 7.528, 12.169], [8.145, 10.525, 7.662], [1.462, 2.695, 9.61], [12.581, 4.985, 14.367], [7.905, 4.635, 4.954], [14.146, 8.394, 0.553], [11.341, 5.638, 6.772], [11.879, 1.016, 1.482], [11.976, 12.12, 6.633], [8.41, 14.574, 6.456], [7.399, 8.757, 4.123], [14.298, 14.14, 3.565], [5.113, 7.173, 1.503], [1.319, 5.476, 12.517], [11.062, 1.519, 12.421], [8.113, 13.886, 11.68], [13.002, 1.784, 6.929], [9.237, 13.236, 2.447], [7.719, 1.641, 1.293], [2.091, 11.236, 14.732], [0.764, 10.851, 5.964], [10.228, 9.557, 1.167], [12.944, 4.31, 3.337], [12.998, 8.662, 4.357]]}}, "structure_relaxed_by_dft": {"cubic_cell_side_angstrom": 14.697, "positions_angstrom": {"Ge": [[14.081, 3.623, 8.545], [12.034, 7.472, 2.122], [10.939, 11.211, 2.624], [2.775, 13.346, 1.051], [5.367, 6.747, 13.491], [2.43, 7.031, 1.221], [2.542, 2.398, 5.136], [11.012, 10.28, 4.893], [0.226, 10.471, 1.856], [13.286, 10.911, 9.822], [1.801, 4.529, 1.415], [10.071, 4.489, 9.912], [12.547, 4.505, 10.311], [14.202, 3.415, 1.371], [5.055, 14.409, 6.774], [11.858, 0.843, 9.989], [1.791, 9.892, 3.74], [10.705, 13.975, 14.204], [12.512, 10.006, 13.512], [7.273, 5.824, 7.084], [10.639, 2.869, 6.356], [10.036, 3.587, 14.646], [8.488, 11.528, 13.119], [2.757, 3.848, 13.936], [14.638, 2.328, 5.085], [2.469, 5.229, 10.234], [13.185, 12.353, 2.214], [3.547, 13.059, 3.372], [10.134, 13.638, 10.022], [4.945, 10.487, 12.853], [10.542, 14.67, 4.045], [9.397, 8.775, 6.085], [9.506, 6.332, 8.336], [9.676, 12.733, 7.699], [1.659, 13.35, 4.946], [5.196, 4.323, 13.833]], "Sb": [[14.677, 5.545, 6.818], [8.483, 5.697, 0.962], [9.856, 2.336, 2.763], [9.367, 6.605, 3.541], [4.238, 8.405, 9.828], [1.028, 0.719, 0.888], [3.745, 12.58, 11.605], [0.119, 12.863, 8.743], [5.663, 0.118, 3.114], [5.121, 5.75, 10.394], [5.478, 4.045, 8.088], [13.529, 3.194, 12.491], [3.408, 8.312, 12.578], [6.37, 11.424, 0.237], [8.754, 4.672, 12.266], [7.928, 7.39, 13.191], [6.213, 4.064, 1.623], [5.924, 12.6, 9.732], [2.906, 4.614, 6.639], [13.562, 7.03, 10.604], [5.713, 7.876, 6.199], [7.014, 12.781, 4.778], [2.244, 11.071, 9.619], [3.022, 2.273, 2.4], [9.927, 8.693, 9.815], [4.35, 5.938, 4.511]], "Te": [[12.499, 8.682, 8.411], [4.298, 10.567, 3.548], [4.073, 11.681, 7.563], [11.118, 11.486, 11.174], [1.834, 7.237, 3.918], [14.674, 9.928, 11.804], [14.183, 14.419, 10.955], [9.15, 2.44, 8.62], [5.106, 13.929, 14.575], [6.513, 2.941, 12.043], [13.18, 12.724, 14.259], [5.491, 2.01, 5.252], [5.524, 0.662, 9.206], [1.608, 7.318, 8.746], [2.399, 1.442, 13.127], [7.1, 9.797, 11.345], [2.375, 0.293, 6.874], [11.14, 7.408, 12.174], [8.206, 10.555, 7.693], [1.717, 2.788, 9.477], [12.563, 5.009, 14.534], [7.928, 4.566, 4.874], [14.079, 8.352, 0.473], [11.397, 5.477, 6.642], [11.854, 0.73, 1.523], [11.938, 12.156, 6.496], [8.487, 14.647, 6.245], [7.467, 8.738, 4.113], [14.39, 14.661, 3.8], [5.151, 7.208, 1.418], [1.173, 5.541, 12.513], [11.058, 1.493, 12.515], [8.051, 13.834, 11.728], [13.084, 1.568, 7.162], [8.974, 12.991, 2.512], [7.808, 1.679, 0.877], [2.039, 11.102, 0.017], [0.725, 11.08, 5.864], [10.087, 9.17, 1.24], [13.152, 4.042, 3.766], [13.019, 8.68, 4.346]]}}, "structure_as_vasp_had_left_it": {"cubic_cell_side_angstrom": 14.718, "positions_angstrom": {"Ge": [[14.085, 3.624, 8.617], [12.071, 7.509, 2.093], [10.84, 11.368, 2.603], [2.783, 13.399, 0.95], [5.439, 6.757, 13.545], [2.469, 6.996, 1.262], [2.432, 2.481, 5.072], [11.036, 10.32, 4.834], [0.433, 10.515, 1.833], [13.309, 10.894, 9.85], [1.803, 4.496, 1.492], [10.06, 4.569, 9.94], [12.538, 4.534, 10.357], [14.203, 3.407, 1.374], [4.828, 14.467, 6.822], [11.889, 0.821, 9.917], [1.865, 9.834, 3.776], [10.722, 13.981, 14.296], [12.545, 10.028, 13.61], [7.278, 5.86, 7.086], [10.598, 2.915, 6.409], [10.084, 3.43, 14.57], [8.56, 11.705, 13.134], [2.732, 3.857, 14.007], [14.552, 3.097, 5.274], [2.619, 5.162, 10.306], [13.267, 12.227, 2.211], [3.528, 13.071, 3.282], [10.203, 13.62, 10.025], [4.961, 10.568, 12.848], [10.312, 14.617, 4.19], [9.458, 8.776, 6.043], [9.466, 6.427, 8.356], [9.719, 12.721, 7.714], [1.587, 13.315, 4.831], [5.172, 4.335, 13.888]], "Sb": [[14.6, 5.408, 6.687], [8.59, 5.59, 0.976], [9.703, 2.237, 2.844], [9.402, 6.637, 3.527], [4.355, 8.398, 9.848], [0.937, 0.712, 0.89], [3.783, 12.629, 11.559], [0.135, 12.827, 8.745], [5.673, 0.06, 3.23], [5.278, 5.681, 10.444], [5.6, 3.974, 8.113], [13.557, 3.171, 12.479], [3.499, 8.334, 12.608], [6.372, 11.521, 0.198], [8.744, 4.589, 12.302], [8.04, 7.292, 13.33], [6.25, 4.033, 1.62], [5.978, 12.597, 9.677], [2.974, 4.66, 6.728], [13.585, 7.07, 10.613], [5.696, 7.851, 6.128], [6.715, 12.782, 5.116], [2.257, 11.041, 9.643], [3.011, 2.194, 2.384], [9.911, 8.801, 9.83], [4.411, 5.827, 4.494]], "Te": [[12.541, 8.672, 8.394], [4.353, 10.595, 3.505], [4.069, 11.688, 7.555], [11.152, 11.492, 11.257], [1.89, 7.18, 3.962], [14.704, 9.954, 11.854], [14.219, 14.442, 10.921], [9.155, 2.476, 8.711], [5.105, 14.026, 14.521], [6.426, 2.925, 12.06], [13.242, 12.836, 14.331], [5.398, 2.038, 5.293], [5.396, 0.639, 9.24], [1.992, 7.242, 8.745], [2.362, 1.464, 13.158], [7.24, 9.852, 11.455], [2.134, 0.361, 6.747], [11.261, 7.453, 12.221], [8.276, 10.5, 7.724], [1.762, 2.783, 9.503], [12.652, 4.997, 14.504], [8.014, 4.582, 4.905], [14.187, 8.395, 0.518], [11.392, 5.512, 6.69], [11.771, 0.842, 1.508], [11.971, 12.163, 6.483], [8.418, 14.661, 6.364], [7.495, 8.767, 4.098], [14.26, 14.427, 3.639], [5.207, 7.196, 1.454], [1.26, 5.571, 12.513], [11.134, 1.448, 12.485], [8.086, 13.951, 11.642], [13.1, 1.644, 7.107], [8.725, 12.933, 2.712], [7.838, 1.679, 0.749], [2.178, 11.104, 14.63], [0.785, 11.042, 5.869], [10.153, 9.271, 1.176], [12.827, 4.065, 3.558], [13.06, 8.734, 4.297]]}}, "notes_on_the_results": {"why_null": "Values of youngs_modulus_gpa, bulk_modulus_gpa and shear_modulus_gpa that aren't known to be sound are left out."}, "run_times": ["melt and quench on a learned NEP in LAMMPS, and an anneal on PET-MAD-S 1.6, 6 runs (97 to 103 atoms): 795 to 1,189 s each on 4 vCPUs (AMD EPYC).", "r²SCAN+rVV10 relaxation in our DFT code, 6 runs (97 to 103 atoms): 86 to 192 s each on 8 vCPUs (AMD EPYC).", "r²SCAN optical spectrum and HSE06 levels in our DFT code, 6 runs (97 to 103 atoms): 119 to 184 s each on 16 vCPUs (AMD EPYC, Intel Xeon)."]}